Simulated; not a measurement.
{"formula": "Sc3MnAl3Ge2", "space_group": "P-62m", "property": "magnetic ground state among collinear orders", "method": {"name": "r²SCAN", "program": "dft", "known_error": "On metals of V to Ni other than oxides and halides in our tests, it told rightly whether a magnet has a net moment or is an antiferromagnet in 82 of 96, made strong magnets' net moments 14% too large on average, and gave moments to 13 of 22 that have no magnetic order. Its competing phases and elements may have used any of our builds. Put on one zero, their energies agreed within 0.13 meV per atom in nine of ten, but about one magnetic run in fifty ended in another state."}, "notes": ["The moments are spins alone, and a site's is that within a sphere whose radius is about 0.4 of its atom's shortest bond.", "Plain r²SCAN's moments in the antiferromagnetic metals that we tested were about right where the measured ones are large, but 1 to 2 μB too high where those are about 2 μB or less. Plain r²SCAN also gives moments, small or large, to many metals that have no magnetic order."], "caution": "Some of these results are doubtful; see the notes after them.", "structure": {"cell": {"a": 6.706, "c": 4.023}, "sites": [["Sc", "3f", 0.4153, 0, 0], ["Mn", "1a", 0, 0, 0], ["Al", "3g", 0.7616, 0, 0.5], ["Ge", "2d", "1/3", "2/3", 0.5]], "relaxed_in": "r²SCAN", "starting_structure": "a calculated one from the Alexandria database"}, "values": {"magnetic_order": "antiferromagnetic", "kind_of_order_is_decided_in_this_method": true, "net_moment_μB_per_formula_unit": 0.0, "site_moments_μB": {"Sc": [0.1, -0.1], "Mn": [2.88, -2.88]}, "list_of_orders": [{"order": "the ground state's order (spins opposed in all of the Mn–Mn pairs at 4.03 Å and none at 6.68 Å)", "energy_meV_per_magnetic_atom": -181}, {"order": "spins opposed in all of the Mn–Mn pairs at 4.03 Å and 2/3 at 6.68 Å", "energy_meV_per_magnetic_atom": -156}, {"order": "spins opposed in none of the Mn–Mn pairs at 4.03 Å and 2/3 at 6.68 Å", "energy_meV_per_magnetic_atom": -39}, {"order": "parallel spins", "energy_meV_per_magnetic_atom": 0}]}, "ground_state": {"method": "r²SCAN", "program": "dft", "energy_above_hull_meV_per_atom": 0}, "notes_on_the_results": {"notes": ["By their coarse meshes of k-points, the list's energies can be several meV off.", "Spins are opposed in all of the Mn–Mn pairs at 4.02 Å. The spins form alternating (001) layers, 4.0 Å apart.", "This is the lowest state found from nine collinear starts. The list's distances and energies, per Mn, are from rougher runs with fewer k-points, on the structure relaxed from parallel spins. With the two compared states relaxed and with the full k-points, this state lies 190 meV per Mn below parallel spins. The list leaves out the state without moments, which lies at +556."]}}